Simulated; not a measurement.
{"formula": "SrAg2(CO3)2", "space_group": "P-3", "property": "dielectric response", "method": {"name": "r²SCAN perturbation theory for the field, and r²SCAN+rVV10 finite displacements for the vibrations, at 0 K", "program": "dft", "known_error": "In our tests against measurements, in r²SCAN, electronic permittivities under 5, in transition metals' compounds, were typically 10% off (4 crystals), and static ones under 20 were 4% off (85, mostly measured at room temperature)."}, "notes": ["The indices and the reflectance, at normal incidence, hold well below the gap and above the vibrations, and the polarisability is by Clausius and Mossotti's relation. A single permittivity is a mean over directions, and the single index and the reflectance follow from the mean electronic permittivity. The principal indices are listed lowest first, and the birefringence is their spread.", "Tensors have x along a and y in the plane of a and b, and a Born tensor is that of the atom at its site's listed position, with a row for each direction of the field.", "The listed frequencies are harmonic, at Γ and transverse, with each degenerate set given once. Stability away from Γ wasn't calculated.", "The remaining notes are on the crystal's structure and ground state.", "r²SCAN+rVV10 puts Cu's and Ag's filled d levels too high, so such a compound's gap is typically 0.8 to 1.5 eV too narrow, and can close."], "structure": {"cell": {"a": 5.446, "c": 5.938}, "sites": [["Ag", "2d", "1/3", "2/3", 0.2873], ["Sr", "1a", 0, 0, 0], ["C", "2d", "1/3", "2/3", 0.7571], ["O", "6g", 0.118, 0.4136, 0.7572]], "relaxed_in": "r²SCAN+rVV10", "starting_structure": "a calculated one from the Alexandria database"}, "values": {"static_permittivity": 6.9, "electronic_permittivity": 3.04, "ionic_permittivity": 3.86, "refractive_index": 1.74, "principal_refractive_indices": [1.646, 1.792, 1.792], "birefringence": 0.146, "reflectance_below_the_gap": 0.074, "electronic_polarisability_Å3_per_formula_unit": 14.8, "static_permittivity_tensor": [[7.73, 0, 0], [0, 7.73, 0], [0, 0, 5.24]], "electronic_permittivity_tensor": [[3.21, 0, 0], [0, 3.21, 0], [0, 0, 2.71]], "born_charges_e": [{"site": "Ag", "mean": 1.23, "tensor": [[1.43, -0.14, 0], [0.14, 1.43, 0], [0, 0, 0.85]]}, {"site": "Sr", "mean": 2.66, "tensor": [[2.8, 0.17, 0], [-0.17, 2.8, 0], [0, 0, 2.36]]}, {"site": "C", "mean": 2.33, "tensor": [[3.16, 0.58, 0], [-0.58, 3.16, 0], [0, 0, 0.67]]}, {"site": "O", "mean": -1.63, "tensor": [[-1.53, -0.75, -0.04], [-0.4, -2.46, 0.26], [-0.07, 0.18, -0.9]]}], "infrared_active_frequencies_cm-1": [73, 94, 134, 168, 244, 277, 710, 790, 1087, 1392], "permittivity_that_each_adds": [0.75, 0.25, 0.49, 0.45, 1.43, 0.11, 0.01, 0.04, 0.0, 0.34], "other_optical_frequencies_cm-1": [55, 67, 139, 183, 230, 286, 711, 792, 1089, 1403], "highest_polar_longitudinal_frequency_cm-1": 1502}, "ground_state": {"method": "r²SCAN+rVV10", "program": "dft", "energy_above_hull_meV_per_atom": 102, "magnetic_order": "none"}, "notes_on_the_results": {"notes": ["Of the 3.86 that the ions add to the mean permittivity, 1.43 comes from the vibration at 244 cm⁻¹ (kinetic energy 60% O and 28% Sr), 0.75 from that at 73 cm⁻¹ (66% O and 29% Sr) and 0.49 from that at 134 cm⁻¹ (41% Ag, 33% O and 22% Sr). The polar vibrations' mean frequency, weighted by what each adds and taken over inverse squares, is 128 cm⁻¹.", "The lowest optical vibration's kinetic energy is 72% Ag and 24% O, and the highest one's 73% C and 27% O.", "The structure's symmetry forbids piezoelectricity."]}, "run_times": {"this_property": ["r²SCAN+rVV10 finite-difference Γ-point phonons with their ground state (11 atoms, 72 k-points): 38 s on 16 vCPUs (Intel Xeon).", "r²SCAN DFPT permittivity and Born charges with their ground state (11 atoms, 72 k-points, further k-points of its own for the field's response): 10 s on 16 vCPUs (AMD EPYC).", "Together these used 13 vCPU-minutes."]}}